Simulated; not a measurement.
{"formula": "C14H14O3", "space_group": "P-1", "property": "band gap", "method": {"name": "HSE06, without phonons or spin–orbit coupling, but for the values that name the coupling", "program": "dft", "known_error": ""}, "notes": ["Coordinates of k are in the reciprocal axes of the conventional cell."], "structure": {"cell": {"a": 7.07, "b": 7.41, "c": 10.522, "alpha": 88.47, "beta": 74.18, "gamma": 76.09}, "sites": [["C", "2i", 0.0126, 0.2103, 0.2898], ["C", "2i", 0.0688, 0.4718, 0.1573], ["C", "2i", 0.053, 0.4047, 0.7399], ["C", "2i", 0.1015, 0.2783, 0.1708], ["C", "2i", 0.1114, 0.669, 0.6032], ["C", "2i", 0.1478, 0.4733, 0.617], ["C", "2i", 0.2035, 0.7387, 0.4814], ["C", "2i", 0.2268, 0.1486, 0.0558], ["C", "2i", 0.2787, 0.3559, 0.5081], ["C", "2i", 0.3277, 0.6269, 0.375], ["C", "2i", 0.3705, 0.4277, 0.3863], ["C", "2i", 0.3897, 0.6618, 0.8512], ["C", "2i", 0.4107, 0.7229, 0.2525], ["C", "2i", 0.5016, 0.2917, 0.284], ["H", "2i", 0.0347, 0.0614, 0.3009], ["H", "2i", 0.1348, 0.5284, 0.0641], ["H", "2i", 0.179, 0.1516, 0.6854], ["H", "2i", 0.1675, 0.1773, 0.9696], ["H", "2i", 0.174, 0.8886, 0.4736], ["H", "2i", 0.229, 0.0047, 0.0813], ["H", "2i", 0.2859, 0.5764, 0.8461], ["H", "2i", 0.3032, 0.792, 0.9053], ["H", "2i", 0.3832, 0.1625, 0.0253], ["H", "2i", 0.3581, 0.6881, 0.1698], ["H", "2i", 0.3607, 0.8729, 0.2712], ["H", "2i", 0.4178, 0.1158, 0.4316], ["H", "2i", 0.4242, 0.3114, 0.7792], ["H", "2i", 0.4963, 0.5851, 0.903], ["O", "2i", 0.0786, 0.2217, 0.7622], ["O", "2i", 0.3148, 0.1737, 0.5238], ["O", "2i", 0.4682, 0.8797, 0.6941]], "relaxed_in": "r²SCAN+rVV10", "starting_structure": "a measured one from the Crystallography Open Database"}, "values": {"band_gap_eV": 2.84, "gap_type": "direct", "valence_top_at": "zone-boundary point k = (0.5, 0, 0)", "conduction_bottom_at": "zone-boundary point k = (0.5, 0, 0)", "least_direct_gap_eV": 2.84, "band_gap_with_spin_orbit_eV": 2.84}, "ground_state": {"method": "r²SCAN+rVV10", "program": "dft", "energy_above_hull_meV_per_atom": 143, "band_gap_eV": 2.22, "magnetic_order": "none"}, "notes_on_the_results": {"notes": ["Spin–orbit coupling doesn't change the gap in r²SCAN on this structure, and so is taken not to change HSE06's.", "The remaining notes are on the crystal's structure and ground state.", "Its volume ends 6% smaller than in the measured structure from which it began. The calculation leaves out thermal and zero-point expansion."]}, "run_times": {"this_property": ["HSE06 single point with band energies (62 atoms, 18 k-points, bands at 6 k-points): 30 s on 32 vCPUs (Intel Xeon).", "r²SCAN single point, 2 runs (62 atoms): 6 s (18 k-points) and 25 s (90 k-points) on 16 vCPUs.", "r²SCAN single point with band energies, 3 runs (62 atoms, 18 k-points): from 7 s (bands at 15 k-points) to 40 s (bands at 108 k-points) on 16 vCPUs, summing to 67 s.", "r²SCAN+SOC single point with band energies (62 atoms, 18 k-points, with a search for the band edges over many further k-points): 48 s on 16 vCPUs (Intel Xeon).", "Together these used 55 vCPU-minutes.", "Of these, the runs added for a study of the band edges with spin–orbit coupling (methods run: r²SCAN, r²SCAN+SOC) used 39 vCPU-minutes.", "A calculation may also rest on runs that weren't added for it."]}}